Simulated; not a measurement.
{"formula": "GaHfMoO6", "space_group": "P4_2nm", "property": "magnetic ordering temperature, exchange couplings and magnons", "method": {"name": "r²SCAN+U (U = 2.7 eV on Mo) fit to collinear orders' energies, with a classical Monte Carlo", "program": "The DFT code and UppASD 6.0.2", "known_error": "On oxides and fluorides with a U it was mostly too low, and came within a quarter of the measured ordering temperature for 7 of 9 in our first test but only 1 of 11 in a second, where it gave 0.1 to 2 times the measured one, and it was far too high for a ferromagnetic iodide."}, "notes": ["These values belong to the calculated collinear order, which may well not be the real one, and another order would have others.", "The couplings are from the energies of collinear orders, with the relaxed crystal held. 14 runs were made, in cells of up to 36 atoms. The k-meshes have 24 to 75 points.", "The magnons are from linear spin-wave theory without anisotropy.", "The Curie–Weiss temperature is much rougher than an ordering temperature, and can have the wrong sign where couplings compete.", "A coupling's neighbours are the number of such pairs that an atom of its first site has, on average.", "With the same couplings, quantum spins S would have mean-field and Curie–Weiss temperatures (S + 1)/S times as large as these classical ones.", "With a U the couplings and magnons may still be too strong. Classical spins order too low, which can hide that in the temperature.", "The values leave out spin–orbit coupling.", "The remaining notes are on the crystal's structure and ground state.", "The gap in r²SCAN+U may be too narrow, but a U on Mo or W can also open a gap in a crystal that is really a metal.", "r²SCAN+U can choose the wrong magnetic order, or give one to a crystal that really has none.", "A U can give moments to a compound with one d electron that really has none, as it does the metal SrVO₃, and VO₂, whose ions really pair."], "values": {"neel_temperature_K": 13, "mean_field_temperature_K": 23, "curie_weiss_temperature_K": -28, "model_keeps_the_order": true, "magnon_bandwidth_meV": 14, "fastest_magnon_speed_km_per_s": 9.1, "slowest_magnon_speed_km_per_s": 3.5, "mean_spins_with_what_they_induce_μB": {"Mo": 1.0}, "chief_couplings": [{"pair": "Mo–Mo", "distance_Å": 4.65, "neighbours": 4, "spins": "parallel", "J_meV": 0.05}, {"pair": "Mo–Mo", "distance_Å": 5.71, "neighbours": 4, "spins": "opposed", "J_meV": -1.67}, {"pair": "Mo–Mo", "distance_Å": 5.71, "neighbours": 4, "spins": "opposed", "J_meV": 0.02}, {"pair": "Mo–Mo", "distance_Å": 6.58, "neighbours": 2, "spins": "parallel", "J_meV": -0.41}, {"pair": "Mo–Mo", "distance_Å": 9.34, "neighbours": 2, "spins": "parallel", "J_meV": -0.04}]}, "structure": {"cell": {"a": 4.652, "c": 9.336}, "sites": [["Ga", "2a", 0, 0, 0], ["Hf", "2a", 0, 0, 0.3377], ["Mo", "2a", 0, 0, 0.6685], ["O", "4c", 0.188, 0.188, 0.8335], ["O", "4c", 0.2017, 0.2017, 0.5045], ["O", "4c", 0.2075, 0.2075, 0.1618]], "relaxed_in": "r²SCAN+U (U = 2.7 eV on Mo)", "starting_structure": "a calculated one from the Alexandria database"}, "ground_state": {"method": "r²SCAN+U", "program": "dft", "energy_above_hull_meV_per_atom": 49, "magnetic_order": "antiferromagnetic"}, "notes_on_the_results": {"notes": ["They are fitted to E = −Σ J e·e over pairs of unit vectors, so a positive J favours parallel spins. There are 5 couplings, out to 9.3 Å, which take in those of longer bonds. The fit has no separate term for 4 bonds within that reach, the shortest at 6.58 Å, so their couplings are either missing or taken in by others. The fit misses the energies by 0.01 meV per spin, where those energies span 6.8 meV per spin.", "All of one atom's couplings add up to: Mo +5.89 meV. In such a sum each counts as positive where it favours this order. In the model, parallel spins lie 6.6 meV per spin above this order, with the structure held.", "In the model this order is stable against every small turn, so no spiral, canting or other order lies lower."]}, "run_times": {"this_property": ["r²SCAN+U single point, 9 runs (spin-polarised): from 22 s (18 atoms, 75 k-points) to 59 s (36 atoms, 36 k-points) on 4 vCPUs (AMD EPYC), summing to 7.2 min.", "r²SCAN+U single point, 5 runs (36 atoms, spin-polarised): from 19 s to 30 s (both of those: 24 k-points) on 16 vCPUs (AMD EPYC), summing to 2.0 min.", "UppASD, classical Heisenberg Monte Carlo temperature scan with the model's ground state and spin waves (2 spins and 16 couplings per cell, supercells of some thousands of spins): 25 s on 16 vCPUs (AMD EPYC).", "Together these used 68 vCPU-minutes."]}}